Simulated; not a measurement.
{"formula": "NbFeSb", "space_group": "F-43m", "property": "spin–orbit splittings at the band edges", "method": {"name": "r²SCAN with spin–orbit coupling", "program": "dft", "known_error": "In our tests on 11 semiconductors with no atom heavier than tellurium, r²SCAN's split-off energies were typically 5% under the measured ones (in Carrier and Wei, arXiv:cond-mat/0403409), while its gaps are usually too narrow, and its spin splittings have had only one test against measurement (Sakano et al., arXiv:1205.3005)."}, "notes": ["The bands, and so the gap, were made self-consistent with spin–orbit coupling, with no atom moved."], "caution": "The crystal's structure or ground state is in some doubt; see the notes after the results.", "values": {"r²SCAN_gap_without_the_coupling_eV": 0.74, "r²SCAN_gap_with_the_coupling_eV": 0.74, "valence_top_at": "L", "conduction_bottom_at": "X", "valence_spin_splitting_meV": 0, "valence_spin_splitting_coefficient_α_eV_Å": "under 0.05", "conduction_spin_splitting_meV": 0, "conduction_spin_splitting_coefficient_α_eV_Å": "under 0.05"}, "measured": ["The measured band gap is 0.51 eV, at an unstated temperature, from high-temperature transport measurements, taken here to be of the form with space group F-43m (quoted by Tian et al., arXiv:1912.09643, 2019).", "A measured gap includes the effects of vibrations and of spin–orbit coupling, which usually narrow it, and an optical one is lower again by the exciton's binding. Where the gap is indirect, a value that isn't said to be direct or indirect may be the lowest direct gap.", "Measured: band gap 0.41 eV (room-temperature FTIR reflectance)."], "structure": {"cell": {"a": 5.925}, "sites": [["Nb", "4a", 0, 0, 0], ["Fe", "4c", 0.25, 0.25, 0.25], ["Sb", "4b", 0.5, 0.5, 0.5]], "relaxed_in": "r²SCAN", "starting_structure": "a calculated one from the Materials Project"}, "ground_state": {"method": "r²SCAN", "program": "dft", "energy_above_hull_meV_per_atom": 0, "magnetic_order": "none"}, "notes_on_the_results": {"notes": ["Without the coupling, neither edge is a threefold level that lies clear of the other bands, so no split-off energy is given.", "Spins at the valence edge: the band's two branches lie within 1 meV of each other. Near L they have no splitting that is linear in k, or one with a coefficient under 0.05 eV Å.", "Spins at the conduction edge: the band's two branches lie within 1 meV of each other. Near X they have no splitting that is linear in k, or one with a coefficient under 0.05 eV Å.", "The remaining notes are on the crystal's structure and ground state.", "Without spin–orbit coupling, a narrow gap in r²SCAN of a compound of Sb, Te, Hg or Tl can be too wide as well as too narrow."]}, "run_times": {"this_property": ["r²SCAN+SOC single point with band energies (3 atoms, 7×7×7 k-mesh, with a search for the band edges): 31 s on 4 vCPUs (AMD EPYC)."]}}